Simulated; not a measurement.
{"formula": "SbO2", "space_group": "Pnna", "property": "surface energy and band edges", "of": {"face": "(0 1 1)", "termination": "half a plane of SbO2, with O at 0.74 Å beneath it as cut"}, "method": {"name": "r²SCAN on a slab", "program": "dft"}, "notes": ["The cut leaves half of one plane on each side, and a face that ends in a whole plane can have very different values.", "The cut breaks 19.8 Sb–O (1.95 to 2.23 Å) bonds per nm², for the two new faces together.", "The slab is bare and stoichiometric. A learned potential (PET-OMat) chose its cut and starting positions, from which r²SCAN relaxed it, with its middle held.", "The values leave out spin–orbit coupling.", "The remaining notes are on the crystal's structure and ground state.", "The gap in r²SCAN is typically 20 to 30% too narrow, by our tests."], "caution": "Some of these results are doubtful; see the notes after them.", "structure": {"cell": {"a": 5.505, "b": 11.863, "c": 4.84}, "sites": [["Sb", "4c", 0.25, 0, 0.2117], ["Sb", "4d", 0.6162, 0.25, 0.25], ["O", "8e", 0.0803, 0.0952, 0.9197], ["O", "8e", 0.139, 0.6906, 0.0029]], "relaxed_in": "r²SCAN", "starting_structure": "a calculated one from the Materials Project", "slab": {"atoms": 120, "thickness_A": 22.4, "surface_cell": {"a": 5.5, "b": 12.81, "gamma": 90.0}}}, "values": {"surface_energy_J_per_m2": null, "ionisation_energy_eV": null, "electron_affinity_eV": null}, "ground_state": {"method": "r²SCAN", "program": "dft", "energy_above_hull_meV_per_atom": 5, "magnetic_order": "none"}, "notes_on_the_results": {"notes": ["More than 3.5 Å below the face, neighbouring atoms move 0.7 Å against each other as the slab relaxes, so it may no longer be a piece of this crystal. So its figures are unreliable, and none is given as a value.", "The remaining notes are on the crystal's structure and ground state.", "The crystal lies 5 meV per atom above another structure of this formula, a measured one (COD 9005378) in space group C2/c."], "on_the_method": {"known_error": "None applies, since it gives no value."}}, "run_times": {"this_property": ["The learned potential PET-OMat, first guess at the structure, which DFT may not use (24 atoms): 10 s on 4 vCPUs (Intel Xeon).", "The learned potential PET-OMat, screening and relaxations of candidate slabs, 3 runs (at most 128 atoms): from 2.1 min (1 face) to 9.0 min (12 faces) on 16 vCPUs (AMD EPYC), summing to 15 min.", "r²SCAN relaxation in a fixed cell, 8 runs (cell with vacuum): from 16 s (24 atoms, 12 k-points, 7 steps) to 2.3 min (120 atoms, 8 k-points, 12 steps) on 16 vCPUs, summing to 7.9 min.", "r²SCAN single point, 9 runs (cell with vacuum): from 10 s (24 atoms, 20 k-points) to 73 s (120 atoms, 8 k-points) on 16 vCPUs, summing to 5.3 min.", "r²SCAN single point, 4 runs (24 atoms): from 15 s (60 k-points) to 21 s (48 k-points) on 4 vCPUs (Intel Xeon), summing to 67 s.", "r²SCAN single point with band energies, 4 runs (cell with vacuum): from 36 s (48 atoms, 20 k-points, bands at 38 k-points) to 5.4 min (120 atoms, 8 k-points, bands at 22 k-points) on 16 vCPUs, summing to 11 min.", "r²SCAN single point with band energies, 2 runs (24 atoms, bands at 1 k-point): 10 s (30 k-points) and 13 s (32 k-points) on 4 vCPUs.", "HSE06 single point with band energies (24 atoms, 32 k-points, bands at 1 k-point): 41 s on 16 vCPUs (AMD EPYC).", "HSE06 single point, 2 runs (cell with vacuum): 21 s (24 atoms, 9 k-points) and 1.9 min (72 atoms, 3 k-points) on 16 vCPUs (AMD EPYC).", "Together these used 11 vCPU-hours.", "These runs were for 4 cuts of its faces together."]}}